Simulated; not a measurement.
{"formula": "C4H6B12Cs2I12N2", "space_group": "C2/m", "property": "relaxed structure and formation energy", "method": {"name": "r²SCAN+rVV10", "program": "dft", "known_error": "On molecular and organic crystals with hydrogen in our tests, none with a Hubbard U, it put 14 formation energies 0.1 eV per atom below their measured enthalpies, and made volumes 5% too small, on average. Its competing phases and elements may have used any of our builds. Put on one zero, their energies agreed within 0.13 meV per atom in nine of ten, but about one magnetic run in fifty ended in another state."}, "notes": ["The values with spin–orbit coupling rest on a further run, with no atom moved. All the others leave it out.", "The hull is built from a list of measured and predicted phases of these elements, in the same method. Most of those were relaxed by a learned potential and then loosely by DFT, which in a few left the potential's cell as it was.", "An organic compound can lie far above the hull and still keep, since its bonds change only over high barriers.", "The groups are judged by their atoms' distances, and leave out bonds to metals.", "A label such as B1 counts that element's sites, in the structure's order.", "Our list of phases has no other structure of this formula, so none was compared.", "The gap in r²SCAN+rVV10 is typically 20 to 30% too narrow, by our tests.", "With spin–orbit coupling a gap in r²SCAN+rVV10 is usually too narrow, so it needn't be nearer the real one than the gap without."], "caution": "Some of these results are doubtful; see the notes after them.", "values": {"formation_energy_eV_per_atom": -0.348, "energy_above_hull_meV_per_atom": 164, "cohesive_energy_eV_per_atom": 4.27, "band_gap_eV": 2.16, "gap_is_direct": false, "least_direct_gap_eV": 2.32, "density_g_per_cm3": 3.76, "volume_Å3_per_atom": 23.23, "magnetic_order": "none", "formation_energy_with_spin_orbit_eV_per_atom": -0.341, "band_gap_with_spin_orbit_eV": 2.04, "least_direct_gap_with_spin_orbit_eV": 2.25, "covalent_groups_of_non_metals_per_formula_unit": {"B12I12": 1, "C2H3N": 2}, "dimensions_of_bonding": 3, "is_polar": false, "nearest_neighbours_Å": {"C–H": 1.09, "C–N": 1.15, "B–B": 1.78, "B–I": 2.17, "Cs–N": 3.17}, "neighbours": {"Cs": "2 N at 3.17 Å (73° apart) and 8 I at 3.92 to 4.23 Å [2 more I at 4.80 Å]", "B1, B2, B3 and B4": "5 B at 1.78 to 1.79 Å and 1 I at 2.17 to 2.18 Å", "C1": "1 N at 1.15 Å and 1 C at 1.44 Å (N–C–C 180°)", "C2": "3 H at 1.09 Å and 1 C at 1.44 Å", "N": "1 C at 1.15 Å and 2 Cs at 3.17 Å", "H1 and H2": "1 C at 1.09 Å", "I1 and I2": "1 B at 2.18 Å and 2 Cs at 4.16 to 4.19 Å", "I3 and I4": "1 B at 2.17 Å and 1 Cs at 3.92 to 4.23 Å"}, "shortest_distances_of_other_pairs_Å": {"Cs–C": 3.96}, "lowest_mixture_of_other_formulas": [{"formula": "Cs2B12I12", "space_group": "R-3", "share_of_atoms": 0.57, "formation_energy_eV_per_atom": -0.489, "structure_is_from": "the Materials Project"}, {"formula": "CH4", "space_group": "I-43m", "share_of_atoms": 0.197, "formation_energy_eV_per_atom": -0.258, "structure_is_from": "the Materials Project"}, {"formula": "BN", "space_group": "P6_3/mmc", "share_of_atoms": 0.105, "formation_energy_eV_per_atom": -1.409, "structure_is_from": "the Materials Project"}, {"formula": "C", "share_of_atoms": 0.066}, {"formula": "CsI4", "space_group": "P2_1/c", "share_of_atoms": 0.044, "formation_energy_eV_per_atom": -0.77, "structure_is_from": "the Materials Project"}, {"formula": "I2", "share_of_atoms": 0.018}], "energy_above_that_mixture_meV_per_atom": 164}, "structure": {"cell": {"a": 15.898, "b": 12.398, "c": 10.593, "beta": 122.28}, "sites": [["Cs", "4g", 0, 0.2053, 0], ["B", "4i", 0.375, 0, 0.4259], ["B", "4i", 0.4618, 0, 0.6223], ["B", "8j", 0.0502, 0.3829, 0.4847], ["B", "8j", 0.07, 0.4283, 0.6583], ["C", "4i", 0.0915, 0, 0.8115], ["C", "4i", 0.1473, 0, 0.7401], ["N", "4i", 0.0468, 0, 0.8687], ["H", "4i", 0.0966, 0, 0.619], ["H", "8j", 0.1938, 0.072, 0.7727], ["I", "4i", 0.2149, 0, 0.329], ["I", "4i", 0.4127, 0, 0.7787], ["I", "8j", 0.1119, 0.234, 0.4612], ["I", "8j", 0.1617, 0.3387, 0.8637]], "relaxed_in": "r²SCAN+rVV10", "before_relaxation": {"source": "a calculated one from the Open Quantum Materials Database", "space_group": "C2/m", "cell": {"a": 15.813, "b": 12.847, "c": 10.646, "beta": 121.13}, "sites": [["Cs", "4g", 0, 0.2009, 0], ["B", "4i", 0.376, 0, 0.4347], ["B", "4i", 0.4651, 0, 0.627], ["B", "8j", 0.0487, 0.3869, 0.4805], ["B", "8j", 0.0721, 0.4305, 0.6554], ["C", "4i", 0.0929, 0, 0.7987], ["C", "4i", 0.1469, 0, 0.7232], ["N", "4i", 0.0493, 0, 0.86], ["H", "4i", 0.0955, 0, 0.6039], ["H", "8j", 0.1935, 0.0699, 0.7527], ["I", "4i", 0.2172, 0, 0.3497], ["I", "4i", 0.4202, 0, 0.789], ["I", "8j", 0.1097, 0.243, 0.4526], ["I", "8j", 0.166, 0.3426, 0.8565]]}}, "notes_on_the_results": {"notes": ["DFT reaches this structure both by itself and after a learned potential has taken the relaxation's first steps. No distortion of lower symmetry was looked for, except any that an order of spins or orbitals brings, so the crystal may be unstable against one.", "The formation energy is relative to bcc Cs, α-rhombohedral B, graphite, N₂ molecules, H₂ molecules and solid I₂.", "No moments survive from a start with parallel spins.", "The band gap is indirect, from the zone-boundary point k = (1, 0, −0.5) to Γ. The least direct gap lies at Γ. Here k is in the reciprocal axes of the conventional cell.", "Its band edges weren't searched for again with spin–orbit coupling, so its gap with that may be too wide."]}, "run_times": {"relaxation_and_ground_state": ["The learned potential PET-MAD, first guess at the structure, which DFT may not use (38 atoms): 15 s on 4 vCPUs (AMD EPYC).", "r²SCAN+rVV10 single point, 3 runs (38 atoms): from 18 s to 25 s (both of those: 12 k-points, spin-polarised) on 16 vCPUs (AMD EPYC), summing to 62 s.", "r²SCAN+rVV10 single point (38 atoms, 2×2×2 k-mesh): 29 s on 4 vCPUs (AMD EPYC).", "r²SCAN+rVV10 relaxation, 2 runs (38 atoms): 18 s (2×2×2 k-mesh, 5 steps) and 50 s (12 k-points, 10 steps) on 16 vCPUs (AMD EPYC).", "r²SCAN+rVV10 single point with band energies, 2 runs (38 atoms, 12 k-points): 13 s (bands at 10 k-points) and 32 s (bands at 48 k-points) on 16 vCPUs (AMD EPYC).", "r²SCAN+rVV10+SOC single point with band energies (38 atoms, 2×2×2 k-mesh, bands at 10 k-points): 36 s on 16 vCPUs (AMD EPYC).", "Together these used 59 vCPU-minutes."]}}